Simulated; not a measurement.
{"formula": "Ba", "space_group": "Im-3m", "property": "sound speeds, the Debye temperature, and rough estimates of the thermal conductivity", "method": {"name": "Christoffel's equation for sound, starting from the crystal as relaxed in r²SCAN+rVV10", "program": "dft", "run_in": "r²SCAN+rVV10", "by_quantity": ["Debye temperature, longitudinal speed of sound, transverse speed of sound: r²SCAN+rVV10, from the elastic constants"], "in_general": "The elastic constants, from strained cells in the ground state's own method, give the speeds and the Debye temperature. Cahill's model gives the conductivity of a glass, and Slack's formula a rough one for the crystal, with no scattering calculated and the anharmonicity guessed from Poisson's ratio. In our test on 51 measured crystals, with r²SCAN's elastic constants, Slack's was typically off by a factor of 2.6, either way. The ground state's own program gives the stresses. Our own scripts fit the elastic constants to them, and apply the published formulas."}, "values": {"longitudinal_sound_speed_of_a_polycrystal_in_km/s": 2.17, "shear_sound_speed_of_a_polycrystal_in_km/s": 1.31, "Debye_mean_of_the_sound_speeds_in_km/s": 1.42, "highest_sound_speed_in_any_direction_in_km/s": 2.42, "lowest_sound_speed_in_any_direction_in_km/s": 0.97, "acoustic_impedance_of_a_polycrystal_in_MRayl": 7.9, "Debye_temperature_from_the_elastic_constants_in_K": 106, "least_lattice_thermal_conductivity_at_300_K_by_Cahill's_model_in_W/(m_K)": 0.17, "lattice_thermal_conductivity_at_300_K_by_Slack's_formula_in_W/(m_K)": null}, "structure": {"cell": {"a": 5.006}, "sites": [["Ba", "2a", 0, 0, 0]], "relaxed_in": "r²SCAN+rVV10", "starting_structure": "a measured one from the Crystallography Open Database"}, "notes_on_the_results": {"notes": ["Sound, from the elastic constants by the DFT code's r²SCAN+rVV10: in a polycrystal 2.17 km/s lengthwise and 1.31 in shear, from a bulk modulus of 8.8 GPa, a shear modulus of 6.3 GPa and a density of 3.63 g/cm³. Its acoustic impedance is 7.9 MRayl.", "The three waves' speeds in km/s are 1.91, 1.60 and 1.60 along a. Over all directions they range from 0.97 to 2.42.", "Debye temperature: 106 K, from a mean speed of 1.42 km/s, which is over the single crystal's directions and weights the slowest waves most.", "Cahill's model gives 0.17 W/(m K) at 300 K for the conductivity that its lattice would have as a glass, which is roughly the least that it could have.", "In r²SCAN+rVV10 it is a metal, whose electrons carry and scatter heat, so Slack's estimate is left out."]}, "run_times": {"this_calculation": ["r²SCAN+rVV10 relaxation in a fixed cell for the elastic constants, 2 runs (1 atom, 19×19×19 k-mesh, 1 step): 6 to 9 s each on 16 vCPUs (AMD EPYC)."]}}